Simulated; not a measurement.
{"formula": "K3LiU2Se6", "space_group": "C2/m", "property": "band gap", "method": {"name": "HSE06, without phonons or spin–orbit coupling", "program": "dft", "known_error": "We have no test on such magnets, and in our tests on four magnetic dioxides of actinides HSE06 missed the measured gap by 0.3 eV on average."}, "notes": ["HSE06 with spin–orbit coupling isn't set up here for magnets.", "Spin–orbit coupling, which is left out, splits a partly filled f shell, and may change this gap markedly.", "The remaining notes are on the crystal's structure and ground state.", "A partly filled 5f shell has several states in r²SCAN, and a calculation can end in one that is up to 0.1 eV per atom above the lowest, with another gap and another ranking of the magnetic orders.", "The ground state's moments on uranium are the spins alone, without the orbital moments that spin–orbit coupling brings. The real moments on uranium, and their order, may be quite different, or they may vanish.", "r²SCAN puts the filled 5f levels of uranium too high and the empty ones too low, which can close a gap, and then makes its magnetic order unreliable.", "The ground state's two gaps alone don't show whether spin–orbit coupling has inverted the bands.", "r²SCAN+rVV10 can give a metal moments that are too large, or that the real one lacks, and can choose the wrong order."], "caution": "Some of these results are doubtful; see the notes after them.", "values": {"band_gap_eV": 2.13, "gap_type": "direct", "valence_top_at": "Γ", "conduction_bottom_at": "Γ", "least_direct_gap_eV": 2.13, "band_gap_with_spin_orbit_eV": null}, "structure": {"cell": {"a": 7.267, "b": 12.589, "c": 7.89, "beta": 107.75}, "sites": [["K", "2a", 0, 0, 0], ["K", "4g", 0, 0.3397, 0], ["Li", "2d", 0, 0.5, 0.5], ["U", "4h", 0, 0.1672, 0.5], ["Se", "4i", 0.2239, 0, 0.704], ["Se", "8j", 0.242, 0.327, 0.7075]], "relaxed_in": "r²SCAN+rVV10", "starting_structure": "a calculated one from the Alexandria database"}, "ground_state": {"method": "r²SCAN+rVV10", "program": "dft", "energy_above_hull_meV_per_atom": 2, "band_gap_eV": 0.0, "band_gap_with_spin_orbit_eV": 0.11, "magnetic_order": "ferromagnetic", "kind_of_order_is_decided_in_this_method": false}, "notes_on_the_results": {"notes": ["Both edges belong to the majority spin.", "HSE06's state is the lower of two that were found with the d or f orbitals filled differently, by 52 meV per atom.", "The structure was relaxed as a metal's, since r²SCAN+rVV10 leaves it no gap.", "The remaining notes are on the crystal's structure and ground state.", "The magnetic order is undecided, since the states that were compared may fill their orbitals differently.", "The gap depends on the magnetic order: on the k-points of the final runs in r²SCAN+rVV10, an order with opposed spins at +15.7 meV per U has a gap of about 0.4 eV, where the given order has none.", "The ground state's bands, in r²SCAN+rVV10, touch or overlap only slightly, and that functional can close a real gap."]}, "run_times": {"this_property": ["HSE06 single point with band energies (12 atoms, 45 k-points, bands at 10 k-points, spin-polarised): 22 min on 16 vCPUs (Intel Xeon).", "HSE06 single point with band energies (12 atoms, 45 k-points, bands at 10 k-points, spin-polarised): 17 min on 32 vCPUs (Intel Xeon).", "PBEsol+U single point, 2 runs (12 atoms, 8 k-points, spin-polarised): 13 s to 2.7 min each on 4 vCPUs (Intel Xeon).", "PBEsol+U search for the lowest filling of the orbitals (12 atoms, 8 k-points, spin-polarised, light settings): 3.2 min on 4 vCPUs (Intel Xeon).", "Together these used 16 vCPU-hours."]}}